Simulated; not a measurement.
{"formula": "Mn2RhS6", "space_group": "C2/m", "property": "magnetic moments under pressure", "method": {"name": "r²SCAN+rVV10, from cells of slightly less and more volume with the shape and atoms relaxed, at 0 K", "program": "dft", "known_error": "In our tests of r²SCAN on three strongly magnetic metals, the net moment's fall with pressure was within 12% of the measured one in two of them, but three times too small in YFe₂, and in 29 crystals whose d ln m/d ln V was 1 or more, another meta-GGA found no magnetic order in half, and typically differed by a factor of two in the rest."}, "notes": ["Its molecules, chains or layers are only weakly bound to one another, so the modulus, and any slope per GPa, is rough.", "The remaining notes are on the crystal's structure and ground state.", "Without a U, r²SCAN+rVV10 can turn an insulating sulfide or selenide with moments into a metal, as r²SCAN did GaV₄S₈ in our tests, though most such metals had no gap in HSE06 either.", "r²SCAN+rVV10 can give a metal moments that are too large, or that the real one lacks, and can choose the wrong order."], "structure": {"cell": {"a": 14.795, "b": 3.394, "c": 6.707, "beta": 104.22}, "sites": [["Mn", "4i", 0.3335, 0, 0.6681], ["Rh", "2a", 0, 0, 0], ["S", "4i", 0.1652, 0, 0.0924], ["S", "4i", 0.1692, 0, 0.5733], ["S", "4i", 0.4947, 0, 0.7529]], "relaxed_in": "r²SCAN+rVV10", "starting_structure": "a calculated one from the Alexandria database"}, "values": {"log_moment_slope_with_log_volume": 0.65, "hydrostatic_bulk_modulus_GPa": 37.8}, "ground_state": {"method": "r²SCAN+rVV10", "program": "dft", "energy_above_hull_meV_per_atom": 78, "magnetic_order": "ferromagnetic"}, "notes_on_the_results": {"notes": ["With 2% less and more volume (steps of 0.02 in ln V), and the shape and atoms relaxed, in the same magnetic order, the pressure changes by +0.86 and −0.65 GPa, which is a bulk modulus of 37.8 GPa. Each 1% of volume changes a by 0.48%, b by 0.06% and c by 0.62%, and the angles too.", "The integral of the spin density's size, which is 0.86 μB per atom, changes by −1.29% when squeezed and by +1.32% when stretched, so d ln m/d ln V is 0.65. The net moment changes by +0.046 and −0.048 μB per formula unit."]}, "run_times": {"this_property": ["r²SCAN+rVV10 relaxation in a fixed cell, 9 runs (9 atoms, 600 k-points, spin-polarised): from 20 s (1 step) to 52 s (4 steps) on 16 vCPUs (AMD EPYC), summing to 5.1 min."]}}